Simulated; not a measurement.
{"film": "amorphous MgAl₂O₄", "guest": "Cs", "charge": "+1", "method": "Plane-wave PAW DFT in our DFT code, at Γ, in fixed periodic cells with one added atom of the guest. Many starts were proposed by a learned potential, and r²SCAN found every structure here, with a cutoff of 330 eV, coarse grids and a held total spin. Energies are single points at those structures, with a free spin and the program's search for lower electronic states, in r²SCAN, r²SCAN+rVV10 and PBEsol at 570 eV, and in HSE06 and DD-PBE0 at 510 eV. (The cutoffs are smooth, and the program's warnings quote their upper ends, 10% higher.) Another method may prefer another site, spin or path than r²SCAN's. DD-PBE0 is PBE0 with 1/ε∞ of exact exchange, here 0.36. A full shell with a wide gap was tested for a magnetic state only in r²SCAN. There is no spin–orbit coupling, and no thermal or zero-point term. A cell's highest filled and lowest empty Kohn–Sham levels are given where they lie at the guest, shifted for its images, which can put them outside the gap.", "cells": "The film is modelled by 6 periodic cells, with no surface, which were chosen from 8 for a low energy and a wide gap. First the learned potential PET-MAD-S 1.6 quenched them from the melt at a median rate of about 60 K/ps, with springs to keep hot anions from pairing. r²SCAN, in an earlier build of our DFT code, then aged each by keeping whichever of over 100 local disturbances lowered it, and r²SCAN+rVV10 relaxed it to zero stress. This record uses 2 of them.", "check_against_measurements": "This film and charge haven't been checked. In the method's main check, which it missed, singly charged ions' barriers in SiO₂ and As₂Se₃ were about a quarter too low. Six looser comparisons were from 56% too low to 31% too high, and four disputed or doubtful measurements were missed by factors of 2 to 9.", "known_errors": "Cells' barriers scatter by a median 21% of their mean. A missed chain leaves a barrier too high, and a missed site too low. Searched twice as hard from another seed, 11 barriers under 2.8 eV moved by a mean of 7% (37% at worst). Higher ones are usually too high: 11 moved by a mean of 12% (39% at worst), mostly downwards. The RPA, at r²SCAN's structures, differed from 113 full shells' barriers by a mean of 4%, and VASP's r²SCAN from 14 barriers by 1%. In cells four times as large, 9 barriers at charge +1 moved by a mean of 1.4%, and 3 other saddles weren't found again. Real films have rarer and deeper traps, and other defects, than a few small cells do.", "film_alone": {"atoms_in_a_cell": {"Al": 30, "Mg": 15, "O": 60}, "density_g_per_cm3": 3.11, "r²SCAN_permittivity_at_Γ_as_a_median_of_three_cells": {"static": 8.49, "optical": 2.79}, "gap_at_Γ_eV": {"r²SCAN": 4.29, "r²SCAN+rVV10": 4.22, "PBEsol": 3.54, "HSE06": 5.33, "DD-PBE0": 7.17}}, "definitions": "A cell's barrier is the highest top on the lowest chain of hops found that takes the guest from its lowest site to a site at least 10 Å away, and counts from the lowest site. The search, in r²SCAN, pulled the guest from the low sites in many directions, ran elastic bands between some of them, converged the saddles that mattered, and relaxed to both sides of each. The other methods were run only at the first site and r²SCAN's one or two highest tops, so they can miss their own highest. It's that atom's own barrier, with no field and no other defect. The charge is the whole cell's, and the barrier has no correction for its images. The film's strain energy is that of its atoms as they stand, with the guest taken away, over the untouched film. Its lasting change compares the last site with the first, each emptied and relaxed. Two of the film's atoms count as bonded up to 0.33 Å over their covalent radii's sum, unless both are Si, Ge, B or P and they share two or more N, O or C neighbours. A bond is listed as broken or made only if their distance also changes by over 0.5 Å, and a metal's contacts with metals, Si or Ge aren't listed.", "this_charge's_mean_energy_over_the_stablest_at_mid-gap_eV": {"r²SCAN": 0.0, "HSE06": 0.0}, "mean_barrier_eV": {"r²SCAN": 4.23, "r²SCAN+rVV10": 4.21, "PBEsol": 3.82, "HSE06": 4.18, "DD-PBE0": 4.35}, "methods_spread_percent_of_r²SCAN's": 13, "methods_agree_on_the_cells'_order": true, "rates": {"about": "log₁₀ of the rate a second of such a move, from each method's mean barrier, with an assumed prefactor of 10¹³ a second, no field, and the film and the charge unchanged. An error of 0.2 eV is 1.5 powers of ten at 400 °C.", "100 °C": {"r²SCAN": -44.1, "r²SCAN+rVV10": -43.9, "PBEsol": -38.6, "HSE06": -43.5, "DD-PBE0": -45.8, "r²SCAN's_slowest_and_fastest_cells": [-54.6, -33.7]}, "400 °C": {"r²SCAN": -18.7, "r²SCAN+rVV10": -18.5, "PBEsol": -15.6, "HSE06": -18.3, "DD-PBE0": -19.6, "r²SCAN's_slowest_and_fastest_cells": [-24.5, -12.9]}}, "by_cell": {"cell 1": {"search": "5 paths that a learned potential proposed, 188 pulls and 6 bands met 102 sites and 29 converged saddles, in 9,005 force calls, of which the last 4,570 gained little or nothing.", "barrier_eV": {"r²SCAN": 3.46, "r²SCAN+rVV10": 3.45, "PBEsol": 3.29, "HSE06": 3.43, "DD-PBE0": 3.64}, "r²SCAN": {"lowest_site": {"film's_bonds_changed": {"broken": {"Al–O": 2, "Mg–O": 5}, "made": {"Al–O": 1, "Mg–O": 7}}, "neighbours_Å": "O 2.73, O 2.74, O 2.78, O 2.79, O 2.80, O 2.90, O 2.94, O 2.96, O 3.32, O 3.57", "guest's_Bader_charge_e": 0.78, "cell's_moment_μB": 0, "film's_strain_energy_eV": 2.53, "atoms_within_3.6_Å_of_the_guest_xyz": "O -2.67 0.45 0.27; O 2.22 1.59 0.16; O -0.87 -1.99 -1.74; O -1.42 -1.86 1.52; O 0.62 -0.16 2.73; O 0.87 0.01 -2.76; O -0.51 2.67 -1.14; O 0.29 2.55 1.49; Al 0.97 2.89 -0.16; Al 0.68 -1.76 -2.47; Al 0.18 -2.02 2.37; Al -2.86 -1.16 0.85; Mg 1.78 1.61 2.18; O 2.95 -1.22 0.90; Mg -1.10 -3.15 -0.12; O 0.65 -3.14 0.99; Mg 2.23 1.34 -2.13; Mg -2.20 1.99 -1.79; O -2.02 0.35 -2.93"}, "highest_top": {"distance_from_the_lowest_site_Å": 4.7, "film's_bonds_changed_since_then": {"broken": {"Al–O": 5, "Mg–O": 9}, "made": {"Al–O": 5, "Mg–O": 9}}, "neighbours_Å": "O 2.52, O 2.70, O 2.75, Mg 2.80, O 2.82, O 2.85, Al 2.87, O 2.91, O 3.21", "guest's_Bader_charge_e": 0.77, "cell's_moment_μB": 0, "highest_filled_level": {"over_the_film's_valence_edge_eV": -0.09, "share_on_the_guest": 0.08}, "film's_strain_energy_eV": 5.24, "atoms_within_3.6_Å_of_the_guest_xyz": "O -0.21 2.21 1.20; O -0.51 -1.32 -2.30; O 0.57 -2.67 -0.29; Mg 0.84 2.65 -0.36; O -1.66 -0.50 2.23; O 2.07 -0.61 -1.86; Al 1.01 -2.02 -1.77; O -2.40 -1.60 -0.36; Al -1.57 1.49 2.08; O 2.75 -1.43 0.85; Al -2.18 -1.98 1.37; Al 1.42 -2.69 1.17; O 1.27 2.31 -2.23; O -3.04 1.58 1.00"}, "hops": [{"top_eV": 3.39, "neighbours_at_the_top_Å": "O 2.55, O 2.59, O 2.73, Mg 2.80, O 2.82, O 2.84, O 2.88, O 2.97, O 2.97, Mg 2.99", "next_site_eV": 0.86, "neighbours_there_Å": "O 2.61, O 2.73, O 2.74, O 2.88, Al 2.91, O 2.92, O 2.94, O 2.96, O 3.02, Mg 3.11, Mg 3.17, O 3.23", "guest_moves_Å": 2.6, "film's_largest_move_Å": 2.7, "lesser_sites_passed": 3}, {"top_eV": 2.65, "neighbours_at_the_top_Å": "O 2.54, O 2.78, O 2.84, Al 2.85, O 2.86, O 2.94, Mg 3.10, O 3.14, O 3.19, O 3.22, O 3.23", "next_site_eV": 1.27, "neighbours_there_Å": "O 2.61, O 2.73, O 2.77, O 2.85, O 2.85, Al 2.92, Mg 3.00, O 3.01, O 3.15, O 3.16, O 3.16, O 3.18", "guest_moves_Å": 2.4, "film's_largest_move_Å": 2.1, "lesser_sites_passed": 3}, {"top_eV": 3.45, "neighbours_at_the_top_Å": "O 2.59, O 2.60, Mg 2.69, O 2.69, O 2.83, O 2.85, O 3.02, O 3.09, O 3.46", "next_site_eV": 0.49, "neighbours_there_Å": "O 2.57, O 2.69, O 2.76, O 2.79, O 2.81, O 2.91, O 2.95, Mg 2.96, Mg 3.04", "guest_moves_Å": 3.4, "film's_largest_move_Å": 2.3, "lesser_sites_passed": 5}, {"top_eV": 3.46, "neighbours_at_the_top_Å": "O 2.52, O 2.70, O 2.75, Mg 2.80, O 2.82, O 2.85, Al 2.87, O 2.91, O 3.21", "next_site_eV": 0.3, "neighbours_there_Å": "O 2.75, O 2.78, O 2.79, O 2.80, O 2.83, O 2.90, O 2.90, O 2.91, Al 2.96, Al 2.98, O 3.02, Al 3.05, O 3.15, Mg 3.17", "guest_moves_Å": 4.7, "film's_largest_move_Å": 1.4, "lesser_sites_passed": 4}, {"top_eV": 3.05, "neighbours_at_the_top_Å": "O 2.65, O 2.69, O 2.79, O 2.80, Al 2.84, O 2.91, Mg 3.02, Al 3.08, O 3.08, O 3.18, Mg 3.22, O 3.25, O 3.25, O 3.27", "next_site_eV": 0.73, "neighbours_there_Å": "O 2.66, O 2.76, O 2.77, O 2.89, O 2.92, O 2.94, Al 2.96, O 2.97, Mg 3.03, O 3.07, Al 3.08, Mg 3.11, O 3.25, O 3.29", "guest_moves_Å": 4.5, "film's_largest_move_Å": 2.1, "lesser_sites_passed": 4}, {"top_eV": 2.65, "neighbours_at_the_top_Å": "O 2.54, O 2.78, O 2.84, Al 2.85, O 2.86, O 2.94, Mg 3.10, O 3.14, O 3.19, O 3.22, O 3.23", "next_site_eV": 2.47, "neighbours_there_Å": "O 2.65, O 2.80, O 2.80, O 2.83, O 2.85, Al 2.90, O 2.95, Al 3.08, O 3.10, Mg 3.11, O 3.22, O 3.41", "guest_moves_Å": 1.6, "film's_largest_move_Å": 1.3, "lesser_sites_passed": 2}], "film's_bonds_changed_at_the_end": {"broken": {"Al–O": 3, "Mg–O": 10}, "made": {"Al–O": 7, "Mg–O": 10}}, "lasting_change_in_the_film_eV": -0.63}}, "cell 2": {"search": "5 paths that a learned potential proposed, 252 pulls and 9 bands met 75 sites and 35 converged saddles, in 11,723 force calls, of which the last 4,967 gained little or nothing.", "barrier_eV": {"r²SCAN": 5.01, "r²SCAN+rVV10": 4.98, "PBEsol": 4.35, "HSE06": 4.93, "DD-PBE0": 5.06}, "r²SCAN": {"lowest_site": {"film's_bonds_changed": "none", "neighbours_Å": "O 2.77, O 2.80, O 2.84, O 2.91, O 2.96, O 2.97, O 3.02, O 3.10, O 3.10, Mg 3.16, O 3.28, O 3.51", "guest's_Bader_charge_e": 0.8, "cell's_moment_μB": 0, "film's_strain_energy_eV": 0.57, "atoms_within_3.6_Å_of_the_guest_xyz": "O 0.12 1.16 2.51; O 1.74 2.20 0.00; O -1.12 0.53 -2.56; O 0.15 -2.17 -1.92; O 0.94 -2.63 0.98; O -2.65 1.33 -0.15; O 1.56 0.68 -2.50; O 2.73 -1.30 -0.65; O -2.26 -0.96 1.90; Mg -3.11 -0.58 0.13; Al -1.14 -1.24 -2.72; Mg 2.03 1.64 1.91; Al -1.23 0.09 3.00; O -2.48 -1.56 -1.48; Al 2.50 -1.86 1.09; Al 0.58 -3.28 -0.62; Al -2.43 1.48 -1.88; Mg 1.90 -1.36 -2.52; Al 2.48 1.83 -1.60; O 3.20 -0.08 1.43"}, "highest_top": {"distance_from_the_lowest_site_Å": 6.3, "film's_bonds_changed_since_then": {"broken": {"Al–O": 2, "Mg–O": 6}, "made": {"Al–O": 5, "Mg–O": 7}}, "neighbours_Å": "O 2.65, O 2.67, O 2.68, O 2.71, O 2.80, Mg 2.84, Al 2.87, O 2.92, O 2.92, O 2.94, O 2.95, Mg 2.98", "guest's_Bader_charge_e": 0.75, "cell's_moment_μB": 0, "film's_strain_energy_eV": 3.69, "atoms_within_3.6_Å_of_the_guest_xyz": "O 0.99 -0.90 2.28; O -0.47 1.06 -2.40; O -2.29 1.36 0.29; O 2.48 0.94 0.58; O 1.57 -2.31 -0.27; Mg -0.81 -0.30 2.70; Al -2.00 1.42 -1.50; O -1.16 -1.69 -2.07; O -0.35 1.71 2.35; O -1.10 -2.22 1.59; O 1.66 -0.36 -2.42; Mg 1.61 1.57 -1.96; Al 2.40 0.06 2.06; Al 0.81 -2.59 1.64; Al 0.04 -0.71 -3.09; Mg -1.32 -3.09 -0.25; Al 2.63 -1.57 -1.56"}, "hops": [{"top_eV": 0.25, "neighbours_at_the_top_Å": "O 2.81, O 2.81, O 2.90, O 2.91, O 2.91, O 2.97, O 2.99, O 3.06, O 3.13, Mg 3.18, O 3.28", "next_site_eV": 0.01, "neighbours_there_Å": "O 2.81, O 2.85, O 2.88, O 2.91, O 2.92, O 2.97, O 2.99, O 3.03, O 3.13, Mg 3.19, O 3.30", "guest_moves_Å": 0.0, "film's_largest_move_Å": 1.0}, {"top_eV": 3.45, "neighbours_at_the_top_Å": "O 2.55, O 2.63, O 2.66, O 2.69, Mg 2.81, O 2.97, O 3.02, Mg 3.08, O 3.14, O 3.23, O 3.26", "next_site_eV": 2.83, "neighbours_there_Å": "O 2.60, O 2.70, O 2.75, O 2.85, O 2.94, O 3.06, O 3.24, O 3.32, Mg 3.33, O 3.35, O 3.45", "guest_moves_Å": 4.7, "film's_largest_move_Å": 2.1, "lesser_sites_passed": 2}, {"top_eV": 5.01, "neighbours_at_the_top_Å": "O 2.65, O 2.67, O 2.68, O 2.71, O 2.80, Mg 2.84, Al 2.87, O 2.92, O 2.92, O 2.94, O 2.95, Mg 2.98", "next_site_eV": 2.71, "neighbours_there_Å": "O 2.60, O 2.83, O 2.85, O 2.85, Al 3.02, O 3.02, O 3.06, O 3.08, O 3.13, O 3.48, O 3.51, O 3.52", "guest_moves_Å": 4.1, "film's_largest_move_Å": 2.2, "lesser_sites_passed": 3}, {"top_eV": 3.14, "neighbours_at_the_top_Å": "O 2.63, O 2.76, O 2.85, O 2.91, Al 2.98, O 3.01, O 3.04, O 3.04, Mg 3.11, O 3.27, Mg 3.29, O 3.34, O 3.35, O 3.36, O 3.39", "next_site_eV": 2.6, "neighbours_there_Å": "O 2.63, O 2.80, O 2.85, O 2.85, O 2.98, O 3.04, O 3.23, O 3.32, O 3.34, O 3.38, O 3.40", "guest_moves_Å": 0.3, "film's_largest_move_Å": 1.9, "lesser_sites_passed": 1}, {"top_eV": 4.07, "neighbours_at_the_top_Å": "O 2.62, O 2.70, O 2.84, O 2.88, O 2.91, Mg 3.18, O 3.21, O 3.37", "next_site_eV": 3.36, "neighbours_there_Å": "O 2.65, O 2.70, O 2.75, O 2.79, O 2.83, O 3.12, Mg 3.14, O 3.25", "guest_moves_Å": 0.6, "film's_largest_move_Å": 1.5, "lesser_sites_passed": 4}, {"top_eV": 3.72, "neighbours_at_the_top_Å": "O 2.64, O 2.74, O 2.78, O 2.79, O 2.84, O 2.85, Al 2.85, Mg 2.88, O 2.89, Al 2.91, O 2.95, Al 2.98, O 3.58", "next_site_eV": 3.46, "neighbours_there_Å": "O 2.67, O 2.69, O 2.77, O 2.81, Al 2.88, O 2.95, O 2.96, Al 2.98, O 3.00, O 3.05, Mg 3.06, Al 3.08, O 3.10, O 3.15, O 3.22, O 3.39", "guest_moves_Å": 2.2, "film's_largest_move_Å": 0.9}], "film's_bonds_changed_at_the_end": {"broken": {"Al–O": 6, "Mg–O": 12}, "made": {"Al–O": 7, "Mg–O": 8}}, "lasting_change_in_the_film_eV": 0.96}}}, "run_times": ["further relaxations at one charge, in r²SCAN at the searches' cutoff, in our DFT code, 2 runs (106 atoms): 40 to 68 s each on one H100.", "a stretch of the search for hops, in r²SCAN at the searches' cutoff, in our DFT code, 4 runs (106 atoms): 261 to 700 s each on one H100.", "searches for saddles and their ends with a learned potential, and not DFT, 4 runs (106 atoms): 534 to 763 s each on one shared H100.", "saddles from proposed paths, in r²SCAN at the searches' cutoff, in our DFT code, 2 runs (106 atoms): 92 to 108 s each on one H100.", "single points in r²SCAN, with the search for lower states, in our DFT code, 8 runs (105 to 106 atoms): 85 to 271 s each on 8 vCPUs (AMD EPYC 9755).", "single points in r²SCAN, then r²SCAN+rVV10, then PBEsol, with the search for lower states, in our DFT code, 5 runs (106 atoms): 69 to 158 s each on 8 vCPUs (AMD EPYC 9755).", "single points in HSE06, then DD-PBE0, with the search for lower states, in our DFT code, 5 runs (106 atoms): 13 to 23 s each on one H100.", "relaxations of the film with the guest taken out, in r²SCAN at the searches' cutoff, in our DFT code, 2 runs (105 atoms): 229 to 510 s each on 4 vCPUs (AMD EPYC 9755)."]}